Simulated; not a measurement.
{"film": "hydrogenated amorphous silicon carbonitride (SiCN:H) with 21% H", "guest": "Zr", "method": "Plane-wave PAW DFT in our DFT code, at Γ, in fixed periodic cells with one added atom of the guest. Many starts were proposed by a learned potential, and r²SCAN found every structure here, with a cutoff of 330 eV, coarse grids and a held total spin. Energies are single points at those structures, with a free spin and the program's search for lower electronic states, in r²SCAN, r²SCAN+rVV10 and PBEsol at 570 eV, and in HSE06 and DD-PBE0 at 510 eV. (The cutoffs are smooth, and the program's warnings quote their upper ends, 10% higher.) Another method may prefer another site, spin or path than r²SCAN's. DD-PBE0 is PBE0 with 1/ε∞ of exact exchange, here 0.23. A full shell with a wide gap was tested for a magnetic state only in r²SCAN. There is no spin–orbit coupling, and no thermal or zero-point term. A cell's highest filled and lowest empty Kohn–Sham levels are given where they lie at the guest, shifted for its images, which can put them outside the gap.", "cells": "The film is modelled by 5 periodic cells, with no surface, which were chosen from 12 for a low energy and a wide gap. Each was built from chosen groups, with no dangling bond, by Wooten, Winer and Weaire's bond switching on our own rough springs, at a chosen 2.35 g/cm³, so its chemistry is assumed, and a deposited film has more defects. The learned potential PET-MAD-S 1.6 then relaxed each, with or without a brief anneal, and kept whichever of 60 or more local disturbances lowered it, and r²SCAN+rVV10 relaxed it to zero stress. This record uses 2 of them. Once relaxed, the first has one twofold N.", "check_against_measurements": "We found no measured energy of solution or charge level to check these against. Ten ions' bonds in silica, two silicate glasses and As₂Se₃ were a mean of 3.7% from those in X-ray absorption, and mostly too long, which missed our mark of 3%. The measured ions have compensating charges nearby, which these lack, and six are in a glass of another composition.", "known_errors": "Cells scatter by a median 0.14 eV, and in 10 trials another seed's first search moved the stablest energy by a mean of 0.15 eV (each about 6% of a typical one), and at worst by 0.65 eV. In cells four times as large, 9 energies at charge +1 moved by a mean of 0.02 eV (about 1%), 16 at +2 by 0.10 eV (2%), and 10 at higher charges by 0.25 eV (5%), and at worst by 0.53 eV. About a tenth of charged sites have a potential that is centred away from the guest, and can be further off. VASP's r²SCAN, at the same structures, differed from 21 energies of solution by a mean of 0.04 eV (1.5%). A search twice as hard found a site over 0.1 eV lower for 16 of 81 charges, and ended that much higher for 3. Real films have rarer and deeper sites, and other defects, than a few small cells do, and their density may differ.", "film_alone": {"atoms_in_a_cell": {"Si": 46, "N": 32, "C": 26, "H": 28}, "density_g_per_cm3": 2.51, "r²SCAN_permittivity_at_Γ_as_a_median_of_three_cells": {"static": 7.48, "optical": 4.29}, "gap_at_Γ_eV": {"r²SCAN": 3.16, "r²SCAN+rVV10": 3.14, "PBEsol": 2.68, "HSE06": 3.91, "DD-PBE0": 4.5}, "flaws_summed_over_these_cells": {"N with 2 bonds": 1, "C with 5 bonds": 1, "Si with 5 bonds": 1, "N with 4 bonds": 1}}, "definitions": "An energy of solution is that of moving one atom from its own crystal (hcp Zr, relaxed in each semilocal method on a dense mesh), or from the vacuum, to the lowest site found in a cell. Any electrons go to or from the middle of that method's gap. A real contact sets another Fermi level, and each eV higher adds the charge × 1 eV, so a negative energy needn't mean that the metal dissolves. A charge is the whole cell's, and needn't be the guest's oxidation state. Its images are corrected by Kumagai and Oba's scheme. Charges from 0 to +4 were tried. A learned potential relaxed over 100 starts in a cell, in its voids and its bonds, and at each charge r²SCAN relaxed the lowest few and some others. The guest replaces no atom, so a slow reaction with the film could end lower. A charge has values only if r²SCAN leaves no loose electron, hole or spin in the film in at least half of the cells, though the film's own bonds may take up or give a pair of electrons. A level under 0 or over the gap lies in a band. Two of the film's atoms count as bonded up to 0.33 Å over their covalent radii's sum, unless both are Si, Ge, B or P and they share two or more N, O or C neighbours. A bond is listed as broken or made only if their distance also changes by over 0.5 Å, and a metal's contacts with metals, Si or Ge aren't listed.", "stablest_charge_at_mid-gap": {"r²SCAN": "0", "r²SCAN+rVV10": "0", "PBEsol": "0", "HSE06": "0", "DD-PBE0": "0"}, "its_mean_energy_of_solution_eV": {"from_its_crystal": {"r²SCAN": -2.46, "r²SCAN+rVV10": -2.59, "PBEsol": -1.88}, "from_the_free_atom": {"r²SCAN": -8.13, "r²SCAN+rVV10": -8.55, "PBEsol": -8.67, "HSE06": -7.92, "DD-PBE0": -7.95}}, "references'_moments_μB": {"the_free_atom": 4.0}, "mean_charge_levels_over_the_valence_edge_eV": {"r²SCAN": {"+4/+3": -0.5, "+3/+2": -0.11, "+2/0": 0.55}, "r²SCAN+rVV10": {"+4/+3": -0.51, "+3/+2": -0.11, "+2/0": 0.6}, "PBEsol": {"+4/+3": -0.43, "+3/+2": -0.33, "+2/0": 0.68}, "HSE06": {"+4/+3": 0.06, "+3/+2": 0.43, "+2/0": 1.11}, "DD-PBE0": {"+4/+3": 0.35, "+3/+2": 0.71, "+2/0": 1.41}}, "methods_agree_on": {"the_stablest_charge": true, "the_sign_from_its_crystal": true, "the_sign_from_the_free_atom": true}, "by_charge": {"0": {"mean_from_its_crystal_eV": {"r²SCAN": -2.46, "r²SCAN+rVV10": -2.59, "PBEsol": -1.88}, "mean_from_the_free_atom_eV": {"r²SCAN": -8.13, "r²SCAN+rVV10": -8.55, "PBEsol": -8.67, "HSE06": -7.92, "DD-PBE0": -7.95}, "r²SCAN_lowest_sites": {"cell 1": {"from_its_crystal_eV": -3.09, "film's_bonds_changed": {"broken": {"Si–N": 7, "Si–C": 5, "Si–H": 1, "C–H": 1}, "made": {"Si–N": 6, "Si–C": 3, "Si–Si": 2, "C–H": 1}}, "cell's_moment_μB": 0, "lowest_empty_level": {"over_the_film's_valence_edge_eV": 2.34, "share_on_the_guest": 0.51}}, "cell 2": {"from_its_crystal_eV": -1.84, "film's_bonds_changed": {"broken": {"Si–N": 3, "Si–C": 1, "N–H": 1, "C–H": 1}, "made": {"Si–H": 2, "Si–N": 1}}, "neighbours_Å": "N 2.17, N 2.18, C 2.30, C 2.34, H 2.38, C 2.98", "guest's_Bader_charge_e": 2.3, "cell's_moment_μB": 0, "lowest_empty_level": {"over_the_film's_valence_edge_eV": 2.58, "share_on_the_guest": 0.56}, "atoms_within_3.6_Å_of_the_guest_xyz": "N 1.61 -0.55 -1.36; N 0.45 -1.72 1.26; C 0.34 1.99 1.10; C -1.90 -0.23 -1.34; H -1.11 1.97 -0.75; H 1.25 1.84 1.67; H -1.74 0.39 -2.23; C -2.41 0.89 1.50; H -2.13 -1.24 -1.68; Si 2.26 1.05 -1.66; H 2.36 1.88 -0.46; Si -3.18 0.25 -0.08; N 0.85 1.92 -2.41; Si -1.23 2.21 2.07; Si 1.54 -2.94 0.55; Si -0.44 2.86 -1.72; Si 0.19 -1.56 3.02; H -0.08 -3.23 -1.28; Si 1.85 -2.14 -2.17"}}}, "+2": {"mean_from_its_crystal_eV": {"r²SCAN": -0.42, "r²SCAN+rVV10": -0.66, "PBEsol": -0.56}, "mean_from_the_free_atom_eV": {"r²SCAN": -6.09, "r²SCAN+rVV10": -6.62, "PBEsol": -7.35, "HSE06": -6.24, "DD-PBE0": -6.28}, "r²SCAN_lowest_sites": {"cell 1": {"from_its_crystal_eV": -0.76, "charge_correction_in_that_eV": 0.98, "film's_bonds_changed": {"broken": {"Si–N": 4, "Si–H": 1, "Si–C": 2}, "made": {"Si–N": 2, "Si–Si": 1, "Si–C": 1, "C–H": 1}}, "neighbours_Å": "N 2.03, N 2.13, N 2.28, N 2.31, N 2.38, H 2.43, N 2.67, C 2.79", "cell's_moment_μB": 0, "highest_filled_level": {"over_the_film's_valence_edge_eV": -0.13, "share_on_the_guest": 0.05}, "atoms_within_3.6_Å_of_the_guest_xyz": "N -1.49 -1.20 0.69; N 0.69 -0.72 1.88; N 0.29 1.97 -1.12; N 0.59 -2.21 -0.26; N -0.48 -0.80 -2.19; H 2.31 0.13 -0.73; N 0.96 2.07 1.39; C -2.42 0.89 -1.07; Si -1.21 -1.06 2.37; Si -2.75 -0.81 -0.26; C 2.34 -0.58 -1.57; Si -0.71 -2.50 -1.36; Si 1.40 0.78 2.49; Si -1.30 2.45 -1.33; H 0.17 2.63 1.73; Si 1.37 2.87 -0.20; Si 1.05 -0.52 -2.97; Si -1.80 0.33 -2.68; Si 2.23 -2.28 -0.71; N -2.09 0.65 2.47; Si 1.54 -2.37 1.78"}, "cell 2": {"from_its_crystal_eV": -0.08, "charge_correction_in_that_eV": 0.74, "film's_bonds_changed": {"broken": {"Si–N": 1, "N–H": 1}, "made": {"Si–C": 1}}, "neighbours_Å": "H 1.85, N 2.05, N 2.22, N 2.39, N 2.46, N 2.65, N 2.86", "guest's_Bader_charge_e": 2.36, "cell's_moment_μB": 0, "lowest_empty_level": {"over_the_film's_valence_edge_eV": 2.03, "share_on_the_guest": 0.5}, "atoms_within_3.6_Å_of_the_guest_xyz": "H 0.39 0.93 1.55; N 1.77 -0.39 -0.96; N 0.32 -1.93 1.05; N -1.53 -1.74 -0.56; N 0.91 1.93 -1.22; H 0.00 1.88 -1.68; N -1.97 1.77 0.17; H -1.69 1.93 1.14; N -1.07 0.44 -2.62; Si -1.31 -1.29 -2.26; Si 1.93 0.83 -2.18; Si -0.73 -3.07 0.29; Si 0.77 -1.78 2.67; H 0.68 -0.43 3.25; C 0.25 -2.19 -2.70; Si 2.97 -1.62 -0.94"}}}, "+3": {"mean_from_its_crystal_eV": {"r²SCAN": 1.27, "r²SCAN+rVV10": 1.02, "PBEsol": 1.11}, "mean_from_the_free_atom_eV": {"r²SCAN": -4.4, "r²SCAN+rVV10": -4.94, "PBEsol": -5.68, "HSE06": -4.72, "DD-PBE0": -4.74}, "r²SCAN_lowest_sites": {"cell 1": {"from_its_crystal_eV": 0.61, "charge_correction_in_that_eV": 2.11, "film's_bonds_changed": {"broken": {"Si–N": 4, "Si–H": 1, "Si–C": 2}, "made": {"Si–N": 2, "Si–Si": 1, "Si–C": 1, "C–H": 1}}, "neighbours_Å": "N 2.11, N 2.21, N 2.26, N 2.30, N 2.33, H 2.40, N 2.60, C 2.72", "cell's_moment_μB": 1.0, "guest's_Hirshfeld_moment_μB": 0.04, "highest_filled_level": {"over_the_film's_valence_edge_eV": -1.08, "share_on_the_guest": 0.03}, "lowest_empty_level": {"over_the_film's_valence_edge_eV": 0.49, "share_on_the_guest": 0.26}, "atoms_within_3.6_Å_of_the_guest_xyz": "N -1.51 -1.23 0.80; N 0.62 -0.73 2.00; N 0.29 1.95 -1.10; N 0.57 -2.22 -0.18; N -0.49 -0.83 -2.13; H 2.30 0.12 -0.66; N 0.91 2.00 1.39; C -2.39 0.85 -0.98; Si -1.17 -0.87 2.38; C 2.31 -0.59 -1.50; Si -2.77 -0.85 -0.18; Si -0.72 -2.53 -1.31; Si 1.38 0.78 2.57; H 0.09 2.53 1.68; Si -1.31 2.44 -1.28; Si 1.04 -0.54 -2.91; Si 1.37 2.86 -0.17; Si -1.81 0.30 -2.61; Si 2.21 -2.30 -0.65; Si 1.51 -2.40 1.83; N -2.08 0.65 2.58"}, "cell 2": {"from_its_crystal_eV": 1.93, "charge_correction_in_that_eV": 1.85, "film's_bonds_changed": {"broken": {"Si–N": 1}, "made": {"Si–C": 1}}, "neighbours_Å": "N 2.18, N 2.27, N 2.29, H 2.52, N 2.60, N 2.85", "guest's_Bader_charge_e": 2.04, "cell's_moment_μB": 1.0, "guest's_Hirshfeld_moment_μB": 0.75, "highest_filled_level": {"over_the_film's_valence_edge_eV": -0.26, "share_on_the_guest": 0.63}, "lowest_empty_level": {"over_the_film's_valence_edge_eV": 1.04, "share_on_the_guest": 0.58}, "atoms_within_3.6_Å_of_the_guest_xyz": "N 0.48 -1.91 0.94; N -1.41 -1.68 -0.59; N 2.11 -0.20 -0.86; H 0.16 1.93 -1.62; H 2.53 0.39 -0.13; N 1.10 2.02 -1.21; N -1.81 1.86 0.17; Si -1.15 -1.18 -2.27; N -0.93 0.56 -2.64; H -1.62 2.07 1.15; H 0.80 -0.18 2.76; Si -0.60 -3.03 0.21; Si 0.93 -1.68 2.55; Si 2.10 0.97 -2.24; C 0.42 -2.08 -2.70; Si -3.45 0.97 0.14"}}}, "+4": {"mean_from_its_crystal_eV": {"r²SCAN+rVV10": 3.1, "PBEsol": 2.87}, "mean_from_the_free_atom_eV": {"r²SCAN+rVV10": -2.86, "PBEsol": -3.91, "HSE06": -2.83, "DD-PBE0": -2.84}, "r²SCAN_lowest_sites": {"cell 1": {"charge_correction_in_that_eV": 3.57, "film's_bonds_changed": {"broken": {"Si–N": 4, "Si–H": 1, "Si–C": 2}, "made": {"Si–N": 2, "Si–Si": 1, "Si–C": 1, "C–H": 1}}, "neighbours_Å": "N 2.18, N 2.18, N 2.19, N 2.25, H 2.28, N 2.31, N 2.51, C 2.98", "cell's_moment_μB": 0, "lowest_empty_level": {"over_the_film's_valence_edge_eV": 0.28, "share_on_the_guest": 0.28}, "atoms_within_3.6_Å_of_the_guest_xyz": "N -1.71 -0.96 0.93; N -0.22 1.33 1.71; N 0.26 -2.17 -0.09; N -0.79 -0.70 -1.99; H 2.19 0.32 -0.58; N 0.12 2.14 -0.86; C 2.04 -0.48 -1.33; N 0.33 -0.85 2.34; Si -1.28 -0.13 2.24; Si -1.02 -2.42 -1.18; H -0.56 2.29 1.66; Si 0.75 -0.45 -2.76; Si 1.92 -2.20 -0.44; C -2.68 1.01 -0.81; Si 0.98 0.72 2.83; Si -3.02 -0.67 -0.01; Si -1.55 2.55 -1.05; Si -2.12 0.44 -2.44; N 2.62 -1.87 1.17; Si 1.28 -2.36 2.16; Si 1.26 3.28 -0.51; H 3.00 -0.55 -1.84"}, "cell 2": {"charge_correction_in_that_eV": 3.35, "film's_bonds_changed": {"broken": {"Si–N": 1}, "made": {"Si–C": 1}}, "neighbours_Å": "N 2.11, N 2.16, N 2.24, H 2.28, H 2.59, N 2.62, N 2.94", "guest's_Bader_charge_e": 2.43, "cell's_moment_μB": 0, "lowest_empty_level": {"over_the_film's_valence_edge_eV": -0.43, "share_on_the_guest": 0.66}, "atoms_within_3.6_Å_of_the_guest_xyz": "N 0.48 -1.89 0.79; N -1.38 -1.51 -0.68; N 2.01 -0.14 -0.97; H 0.68 0.00 2.18; H 2.43 0.46 -0.25; H 0.15 2.02 -1.61; N -1.79 1.91 0.11; N 1.11 2.12 -1.27; Si -1.18 -1.07 -2.42; H -1.65 2.16 1.10; N -0.91 0.65 -2.72; Si 0.90 -1.60 2.39; Si -0.63 -2.98 0.08; Si 2.08 1.09 -2.34; C 0.41 -1.96 -2.79"}}}}, "charges_with_no_value": {"+1": "In r²SCAN much of the spin lies in the film, away from the guest, in most or all of the cells."}, "doubts": ["Some of these results are doubtful; see the notes after them."], "notes_on_the_results": {"doubts": ["No lower charge than the stablest was tried.", "At charge 0 in cell 1, the guest binds to or undoes a flaw of the cell's own (C with 5 bonds, N with 2 bonds), which may hold some of the charge, and may be rarer in a real film.", "At charge 0 in cell 1, the film ends 2.10 eV lower in r²SCAN once the guest is taken out again, and that gain isn't counted.", "At charge 0 in cell 2, the guest binds to or undoes a flaw of the cell's own (N with 4 bonds, Si with 5 bonds), which may hold some of the charge, and may be rarer in a real film.", "At charge +2 in cell 1, the guest binds to or undoes a flaw of the cell's own (N with 2 bonds), which may hold some of the charge, and may be rarer in a real film.", "At charge +2 in cell 1, the film ends 1.03 eV lower in r²SCAN once the guest is taken out again, and that gain isn't counted.", "At charge +3 in cell 1, the guest binds to or undoes a flaw of the cell's own (N with 2 bonds), which may hold some of the charge, and may be rarer in a real film.", "At charge +3 in cell 1, the film ends 1.03 eV lower in r²SCAN once the guest is taken out again, and that gain isn't counted.", "At charge +4 in cell 1, the guest binds to or undoes a flaw of the cell's own (N with 2 bonds), which may hold some of the charge, and may be rarer in a real film.", "At charge +4 in cell 1, the film ends 0.55 eV lower in r²SCAN once the guest is taken out again, and that gain isn't counted."]}, "run_times": ["the guest's starting places, by geometry alone, 2 runs: 13 to 19 s each on 4 vCPUs (AMD EPYC 9755).", "relaxations with a learned potential, and not DFT, 20 runs (133 atoms): 6 to 39 s each on one shared H100.", "relaxations at each charge, in r²SCAN at the searches' cutoff, in our DFT code, 2 runs (133 atoms): 149 to 173 s each on one H100.", "single points in r²SCAN, then r²SCAN+rVV10, then PBEsol, with the search for lower states, in our DFT code, 10 runs (132 to 133 atoms): 62 to 330 s each on 8 vCPUs (AMD EPYC, AMD EPYC 9755).", "single points in HSE06, then DD-PBE0, with the search for lower states, in our DFT code, 2 runs (132 atoms): 12 s each on one H200.", "relaxations at each charge, in r²SCAN at the searches' cutoff, in our DFT code, 2 runs (133 atoms): 341 to 419 s each on 4 vCPUs (AMD EPYC 9755).", "relaxations of the film with the guest taken out, in r²SCAN at the searches' cutoff, in our DFT code, 2 runs (132 atoms): 344 to 469 s each on 4 vCPUs (AMD EPYC 9755).", "single points in r²SCAN, with the search for lower states, in our DFT code, 2 runs (132 atoms): 232 to 236 s each on 8 vCPUs (AMD EPYC 9755).", "single points in HSE06, then DD-PBE0, with the search for lower states, in our DFT code, 8 runs (133 atoms): 18 to 67 s each on one H100.", "the free atom in r²SCAN, in our DFT code (1 atoms): 1,480 s on 8 vCPUs (AMD EPYC 9755).", "the free atom in r²SCAN+rVV10, in our DFT code (1 atoms): 1,393 s on 8 vCPUs (AMD EPYC 9755).", "the free atom in PBEsol, in our DFT code (1 atoms): 1,204 s on 8 vCPUs (AMD EPYC 9755).", "the free atom in HSE06, in our DFT code (1 atoms): 2,988 s on 8 vCPUs (AMD EPYC 9755).", "the free atom in DD-PBE0, in our DFT code (1 atoms): 1,494 s on 8 vCPUs (AMD EPYC 9755).", "the guest's own crystal, relaxed in r²SCAN, in our DFT code (2 atoms): 22 s on 8 vCPUs (AMD EPYC 9755).", "the guest's own crystal, relaxed in r²SCAN+rVV10, in our DFT code (2 atoms): 23 s on 8 vCPUs (AMD EPYC 9755).", "the guest's own crystal, relaxed in PBEsol, in our DFT code (2 atoms): 19 s on 8 vCPUs (AMD EPYC 9755)."]}